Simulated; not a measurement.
{"material": "LaRu₂ on Ge(001)", "family": "metallic compounds on silicon and germanium", "design": {"semiconductor": "Ge", "face": "(001)", "contact": "LaRu2"}, "name": "LaRu₂ on Ge(001)", "semiconductor": "Ge", "semiconductor_face": "(001)", "contact": "LaRu2", "contact_structure": "relaxed from COD 1523459", "contact_space_group": "Fd-3m", "spin": "none, so any magnetic order is left out", "terminating_element": null, "segregated_element": null, "method": "Periodic cells of alternating semiconductor and contact, each with two interfaces and its own orientation of the contact, which takes the strain. The learned potential PET-MAD chose each cell's endings and arrangement. Our DFT code then relaxed all but the semiconductor's middle in r²SCAN (PAW, 480 eV). A barrier joins r²SCAN's Fermi level to the bulk's HSE06 band edges through the electrostatic potential in that middle, with spin–orbit coupling in the valence edge. It and the interface energy are means of the cell's two interfaces. The interface energy is against the bulk semiconductor and the strained contact, whose strain energy is the learned potential's, at the chemical potentials given, which are in the middle of any range that is left free, and against the pure element for any added atoms. That with no reservoir has each cell at the potentials that favour it least, of those that the two crystals allow. A relaxation has settled once its forces are under 0.12 eV/Å and the next step promises under 0.03 eV, or once they are under 0.35 eV/Å and two steps have gained under 0.03 eV.", "check_against_measurements": {"summary": "This method failed its comparison with measurements on such contacts. Against published barriers of 12 compound contacts on Si and Ge, half of them sputtered nitrides and most with one reading, it was 0.30 eV off (root mean square). The difference between two contacts was 0.36 eV off, which is worse than the 0.26 eV of predicting none, and had the right sign in only 7 of 18 pairs that differ by 0.2 eV or more. Three of the nitrides, including the worst miss, had an amorphous layer at the interface, which the calculation lacks, but it fails without them too. SiGe and interface energies are unchecked. So these values are this method's, and aren't known to be a real contact's.", "properties": {}}, "known_limit": "In the comparison with measurements, six of the seven contacts on Ge whose electron barriers were calculated under 0.35 eV measure 0.49 to 0.60 eV. So a low calculated electron barrier on Ge, or a high one for holes, is probably not a real contact's.", "notes": ["every interface is clean and at 0 K; the search lets the outer 3 to 4 Å of each crystal mix, which for a reactive metal can take up most or all of the contact, as that may be only 11 Å thick", "the search is short and can miss the lowest arrangement, and the barriers have no image lowering or band bending", "the k-mesh is shifted to leave out the zone's centre, so states at a band's very edge aren't sampled; a negative barrier means that the Fermi level lies in the band, and its size is rough", "VASP supplied the band edges' small steps from the k-mesh to the true extrema, and the spin–orbit shift"], "caution": "Some of these results are doubtful; see the notes after them.", "electron_barrier_eV": 0.47, "hole_barrier_eV": 0.18, "hse06_band_gap_eV": 0.65, "interface_energy_J_per_m2": -1.39, "interface_energy_with_no_reservoir_J_per_m2": -1.28, "values_are": "means over the cells", "cells_without_a_result": 0, "barrier_standard_error_eV": 0.1, "barrier_standard_error_is": "from the 0.14 eV by which such a contact's cells usually scatter", "chemical_potentials_against_the_elements_eV": {"Ge": 0.0, "La": -0.15, "Ru": -0.08}, "cells": [{"contact_face": "(311)", "contact_strains_percent": [4.6, -5.4], "area_angstrom2": 48.3, "formula": "Ge48La16Ru22", "electron_barrier_eV": 0.45, "hole_barrier_eV": 0.21, "interface_energy_J_per_m2": -1.51, "k_mesh": [6, 4, 1], "largest_force_eV_per_angstrom": 0.113, "relaxation_settled": true, "thickest_mixed_layer_angstrom": 3.1, "contact_atoms": 38, "contact_atoms_over_3.6_angstrom_from_the_semiconductors": 19, "structure_from_the_learned_potential": {"lattice_angstrom": [[4.013, 4.013, 0.0], [-8.027, 4.013, 0.0], [-0.129, 0.163, 38.706]], "species": ["La", "Ru", "Ru", "Ru", "La", "Ru", "Ge", "La", "Ru", "Ru", "La", "Ge", "Ge", "La", "La", "Ge", "Ge", "Ge", "Ge", "Ge", "Ge", "Ge", "Ge", "Ge", "Ge", "Ge", "Ge", "Ge", "Ge", "Ge", "Ge", "Ge", "Ge", "Ge", "Ge", "Ge", "Ge", "Ge", "Ge", "Ge", "Ge", "Ge", "Ge", "Ge", "Ge", "Ge", "Ge", "Ge", "Ge", "Ge", "Ge", "Ge", "Ge", "Ge", "Ge", "Ge", "La", "La", "Ge", "Ge", "Ge", "Ru", "Ge", "La", "Ru", "Ru", "La", "Ru", "Ru", "Ru", "Ru", "La", "La", "Ru", "La", "Ru", "Ru", "Ru", "La", "Ru", "La", "Ru", "Ru", "Ru", "La", "Ru"], "cartesian_positions_angstrom": [[-4.903, 6.441, -15.566], [0.049, 1.507, -15.151], [-3.871, 3.612, -15.103], [-2.039, 5.419, -15.091], [0.956, 4.644, -14.967], [-6.335, 3.861, -14.281], [-0.744, 6.338, -12.989], [-1.452, 3.034, -12.912], [1.324, 2.172, -12.88], [3.365, 4.237, -12.887], [-3.964, 5.515, -12.334], [-6.492, 4.006, -11.722], [1.373, 4.156, -11.386], [-0.19, 1.614, -9.883], [-0.439, 6.24, -9.856], [-2.068, 3.916, -8.82], [2.068, 3.368, -8.545], [-5.886, 4.652, -8.408], [-0.029, 3.95, -7.232], [-3.884, 4.065, -7.1], [-7.97, 4.021, -7.073], [-3.964, 6.036, -5.655], [-0.047, 2.027, -5.675], [-0.002, 5.99, -5.748], [-2.007, 2.007, -4.257], [-2.007, 6.02, -4.257], [-6.02, 6.02, -4.257], [-2.007, 4.013, -2.838], [-6.02, 4.013, -2.838], [2.007, 4.013, -2.838], [0.0, 0.0, -1.419], [0.0, 4.013, -1.419], [-4.013, 4.013, -1.419], [0.0, 2.007, 0.0], [0.0, 6.02, 0.0], [-4.013, 6.02, 0.0], [-2.007, 6.02, 1.419], [2.007, 2.007, 1.419], [-2.007, 2.007, 1.419], [-6.02, 4.013, 2.838], [2.007, 4.013, 2.838], [-2.007, 4.013, 2.838], [0.0, 4.013, 4.257], [-4.013, 4.013, 4.257], [-8.027, 4.013, 4.257], [-0.062, 6.008, 5.683], [-3.969, 6.018, 5.66], [-0.019, 2.015, 5.709], [-2.091, 2.044, 7.108], [-5.955, 5.924, 7.063], [-2.023, 6.007, 7.189], [2.18, 3.96, 8.455], [-2.193, 4.017, 8.646], [-5.774, 3.996, 8.644], [0.083, 3.302, 9.624], [0.233, 0.711, 9.943], [-4.241, 5.638, 10.725], [-2.436, 2.014, 10.916], [-1.506, 6.504, 11.842], [-0.205, 3.937, 12.013], [0.681, 0.737, 12.73], [-4.942, 4.392, 13.412], [-2.53, 4.204, 13.203], [2.247, 3.227, 13.783], [-2.933, 6.54, 13.922], [-0.839, 2.449, 13.914], [0.072, 5.644, 14.534], [-7.355, 4.758, 15.326], [-1.62, 1.215, 16.404], [0.334, 3.257, 16.388], [-5.798, 3.183, 16.417], [-4.913, 6.244, 16.693], [-2.507, 4.127, 16.226], [-0.025, 5.665, 17.703], [0.531, 0.93, 18.434], [-2.522, 6.13, 18.706], [-4.491, 4.052, 18.761], [1.485, 4.072, 18.804], [-1.606, 3.237, 19.163], [-4.86, 6.4, 19.934], [-0.216, 5.857, 20.884], [0.701, 2.915, 21.076], [-1.329, 0.869, 21.09], [-3.3, 4.878, 21.259], [-6.494, 4.036, 21.381], [-1.612, 3.236, 22.363]]}, "structure_relaxed_in_r2scan": {"lattice_angstrom": [[4.013, 4.013, 0.0], [-8.027, 4.013, 0.0], [-0.09, 0.182, 38.689]], "species": ["La", "Ru", "Ru", "Ru", "La", "Ru", "Ge", "La", "Ru", "Ru", "La", "Ge", "Ge", "La", "La", "Ge", "Ge", "Ge", "Ge", "Ge", "Ge", "Ge", "Ge", "Ge", "Ge", "Ge", "Ge", "Ge", "Ge", "Ge", "Ge", "Ge", "Ge", "Ge", "Ge", "Ge", "Ge", "Ge", "Ge", "Ge", "Ge", "Ge", "Ge", "Ge", "Ge", "Ge", "Ge", "Ge", "Ge", "Ge", "Ge", "Ge", "Ge", "Ge", "Ge", "Ge", "La", "La", "Ge", "Ge", "Ge", "Ru", "Ge", "La", "Ru", "Ru", "La", "Ru", "Ru", "Ru", "Ru", "La", "La", "Ru", "La", "Ru", "Ru", "Ru", "La", "Ru", "La", "Ru", "Ru", "Ru", "La", "Ru"], "cartesian_positions_angstrom": [[-4.876, 6.334, -15.527], [-0.039, 1.467, -15.054], [-3.868, 3.503, -15.003], [-2.055, 5.334, -15.034], [0.904, 4.568, -14.959], [-6.391, 3.815, -14.177], [-0.798, 6.281, -12.936], [-1.604, 3.079, -12.944], [1.304, 2.151, -12.81], [3.273, 4.176, -12.867], [-4.006, 5.42, -12.29], [-6.575, 3.934, -11.693], [1.259, 4.194, -11.398], [-0.231, 1.624, -9.929], [-0.533, 6.227, -9.799], [-2.091, 3.829, -8.767], [2.054, 3.394, -8.53], [-5.883, 4.734, -8.42], [-0.038, 3.937, -7.202], [-3.907, 4.069, -7.087], [-7.96, 4.018, -7.085], [-3.97, 6.044, -5.65], [-0.04, 2.011, -5.664], [-0.014, 5.997, -5.731], [-2.007, 2.007, -4.257], [-2.007, 6.02, -4.257], [-6.02, 6.02, -4.257], [-2.007, 4.013, -2.838], [-6.02, 4.013, -2.838], [2.007, 4.013, -2.838], [0.0, 0.0, -1.419], [0.0, 4.013, -1.419], [-4.013, 4.013, -1.419], [0.0, 2.007, 0.0], [0.0, 6.02, 0.0], [-4.013, 6.02, 0.0], [-2.007, 6.02, 1.419], [2.007, 2.007, 1.419], [-2.007, 2.007, 1.419], [-6.02, 4.013, 2.838], [2.007, 4.013, 2.838], [-2.007, 4.013, 2.838], [0.0, 4.013, 4.257], [-4.013, 4.013, 4.257], [-8.027, 4.013, 4.257], [-0.043, 6.009, 5.664], [-3.976, 6.021, 5.647], [-0.027, 2.018, 5.701], [-2.088, 2.058, 7.109], [-5.968, 5.923, 7.033], [-2.014, 6.02, 7.146], [2.194, 3.956, 8.441], [-2.161, 4.043, 8.646], [-5.698, 4.001, 8.594], [0.111, 3.242, 9.635], [0.296, 0.662, 9.997], [-4.321, 5.564, 10.831], [-2.445, 2.004, 10.864], [-1.469, 6.477, 11.856], [-0.131, 3.884, 12.032], [0.797, 0.81, 12.716], [-4.866, 4.358, 13.496], [-2.46, 4.149, 13.278], [2.31, 3.328, 13.875], [-2.867, 6.538, 13.899], [-0.779, 2.402, 13.94], [0.143, 5.606, 14.561], [-7.112, 4.778, 15.303], [-1.534, 1.241, 16.454], [0.292, 3.131, 16.428], [-5.65, 3.167, 16.432], [-4.754, 6.318, 16.778], [-2.533, 4.118, 16.308], [0.017, 5.523, 17.647], [0.645, 0.892, 18.516], [-2.449, 6.07, 18.82], [-4.529, 3.957, 18.837], [1.546, 3.978, 18.848], [-1.6, 3.123, 19.171], [-4.818, 6.358, 19.925], [-0.204, 5.75, 20.875], [0.751, 2.872, 21.163], [-1.302, 0.803, 21.161], [-3.236, 4.778, 21.237], [-6.413, 3.961, 21.464], [-1.6, 3.159, 22.354]]}}, {"contact_face": "(100)", "contact_strains_percent": [4.6, 4.6], "area_angstrom2": 64.4, "formula": "Ge64La19Ru28", "electron_barrier_eV": 0.49, "hole_barrier_eV": 0.16, "interface_energy_J_per_m2": -1.28, "depth_of_the_deepest_atom_whose_bonding_differs_from_the_bulks_angstrom": 4.0, "k_mesh": [4, 4, 1], "largest_force_eV_per_angstrom": 0.108, "relaxation_settled": true, "thickest_mixed_layer_angstrom": 5.0, "contact_atoms": 47, "contact_atoms_over_3.6_angstrom_from_the_semiconductors": 19, "structure_from_the_learned_potential": {"lattice_angstrom": [[8.027, 0.0, 0.0], [0.0, 8.027, 0.0], [2.043, 0.518, 37.476]], "species": ["Ru", "Ru", "Ru", "Ru", "La", "Ru", "La", "Ge", "Ru", "Ge", "Ge", "Ge", "La", "Ru", "Ge", "Ru", "Ge", "La", "La", "Ge", "Ge", "Ge", "La", "Ge", "Ge", "Ge", "Ge", "Ge", "Ge", "Ge", "Ge", "Ge", "Ge", "Ge", "Ge", "Ge", "Ge", "Ge", "Ge", "Ge", "Ge", "Ge", "Ge", "Ge", "Ge", "Ge", "Ge", "Ge", "Ge", "Ge", "Ge", "Ge", "Ge", "Ge", "Ge", "Ge", "Ge", "Ge", "Ge", "Ge", "Ge", "Ge", "Ge", "Ge", "Ge", "Ge", "Ge", "Ge", "Ge", "Ge", "Ge", "Ge", "Ge", "Ge", "La", "Ge", "La", "Ru", "Ge", "La", "Ge", "Ru", "Ge", "Ru", "Ru", "La", "La", "Ru", "Ru", "Ru", "Ru", "La", "La", "Ru", "Ru", "Ru", "Ru", "La", "La", "Ru", "Ru", "Ru", "Ru", "La", "La", "Ru", "Ru", "Ru", "Ru", "La", "La"], "cartesian_positions_angstrom": [[5.459, 2.08, -16.187], [7.883, 7.51, -16.293], [3.545, 3.59, -15.991], [1.777, 5.854, -15.75], [2.429, 0.601, -14.792], [6.561, 0.631, -14.658], [6.882, 5.137, -14.65], [3.732, 5.36, -14.239], [1.87, 3.716, -13.864], [7.907, 2.28, -13.512], [1.324, 6.116, -13.198], [4.951, 7.612, -13.153], [4.743, 2.717, -12.846], [5.185, 5.514, -12.089], [1.906, 1.792, -12.005], [2.861, 7.463, -11.677], [2.985, 4.92, -11.38], [7.616, -0.041, -11.35], [8.107, 4.077, -10.918], [5.913, 2.044, -9.957], [5.836, 5.942, -9.828], [2.068, 6.927, -9.236], [3.007, 1.796, -9.186], [1.991, 4.552, -8.493], [5.993, 0.005, -8.468], [5.962, 3.96, -8.378], [0.186, 8.005, -7.356], [3.901, 7.851, -7.158], [8.035, 4.053, -7.043], [3.946, 4.013, -6.996], [4.019, 5.996, -5.613], [3.981, 1.902, -5.69], [0.0, 6.11, -5.712], [0.04, 1.946, -5.752], [6.02, 2.007, -4.257], [6.02, 6.02, -4.257], [2.007, 2.007, -4.257], [2.007, 6.02, -4.257], [6.02, 4.013, -2.838], [6.02, 8.027, -2.838], [2.007, 4.013, -2.838], [2.007, 8.027, -2.838], [0.0, 0.0, -1.419], [0.0, 4.013, -1.419], [4.013, 0.0, -1.419], [4.013, 4.013, -1.419], [0.0, 2.007, 0.0], [0.0, 6.02, 0.0], [4.013, 2.007, 0.0], [4.013, 6.02, 0.0], [2.007, 6.02, 1.419], [2.007, 2.007, 1.419], [6.02, 6.02, 1.419], [6.02, 2.007, 1.419], [2.007, 8.027, 2.838], [2.007, 4.013, 2.838], [6.02, 8.027, 2.838], [6.02, 4.013, 2.838], [4.013, 4.013, 4.257], [4.013, 0.0, 4.257], [8.027, 4.013, 4.257], [8.027, 0.0, 4.257], [4.011, 6.03, 5.648], [4.011, 2.003, 5.674], [8.024, 5.99, 5.761], [7.989, 2.022, 5.66], [1.979, 2.026, 7.045], [6.0, 2.008, 7.116], [2.105, 6.061, 7.171], [5.917, 5.955, 7.164], [2.46, 3.928, 8.56], [6.046, 8.008, 8.566], [2.006, 0.157, 8.588], [5.731, 3.939, 8.69], [0.124, 6.069, 9.578], [4.059, 0.589, 9.898], [7.705, 2.137, 10.111], [4.077, 3.015, 10.353], [1.838, 4.084, 10.969], [4.528, 5.585, 11.363], [1.469, 0.323, 11.851], [3.875, 0.408, 12.323], [5.622, 2.538, 12.408], [1.734, 6.049, 12.523], [7.81, 4.306, 12.548], [6.796, 7.51, 13.277], [2.711, 2.987, 13.516], [5.832, 4.448, 14.146], [7.704, 2.357, 14.196], [3.671, 6.315, 14.264], [1.774, 0.137, 14.325], [0.725, 5.309, 15.233], [4.809, 1.273, 15.294], [1.575, 2.239, 16.065], [5.716, 6.236, 15.981], [7.783, 0.295, 16.017], [3.756, 4.377, 16.048], [2.742, 7.321, 17.009], [6.684, 3.356, 16.96], [3.663, 2.408, 17.83], [7.629, 6.399, 17.827], [5.774, 0.226, 17.846], [1.795, 4.224, 17.843], [4.697, 5.31, 18.836], [0.672, 1.366, 18.712], [5.488, 2.238, 19.688], [1.589, 6.16, 19.635], [3.822, 0.357, 19.634], [7.815, 4.452, 19.678], [6.696, 7.369, 20.613], [2.646, 3.351, 20.774]]}, "structure_relaxed_in_r2scan": {"lattice_angstrom": [[8.027, 0.0, 0.0], [0.0, 8.027, 0.0], [2.075, 0.511, 37.484]], "species": ["Ru", "Ru", "Ru", "Ru", "La", "Ru", "La", "Ge", "Ru", "Ge", "Ge", "Ge", "La", "Ru", "Ge", "Ru", "Ge", "La", "La", "Ge", "Ge", "Ge", "La", "Ge", "Ge", "Ge", "Ge", "Ge", "Ge", "Ge", "Ge", "Ge", "Ge", "Ge", "Ge", "Ge", "Ge", "Ge", "Ge", "Ge", "Ge", "Ge", "Ge", "Ge", "Ge", "Ge", "Ge", "Ge", "Ge", "Ge", "Ge", "Ge", "Ge", "Ge", "Ge", "Ge", "Ge", "Ge", "Ge", "Ge", "Ge", "Ge", "Ge", "Ge", "Ge", "Ge", "Ge", "Ge", "Ge", "Ge", "Ge", "Ge", "Ge", "Ge", "La", "Ge", "La", "Ru", "Ge", "La", "Ge", "Ru", "Ge", "Ru", "Ru", "La", "La", "Ru", "Ru", "Ru", "Ru", "La", "La", "Ru", "Ru", "Ru", "Ru", "La", "La", "Ru", "Ru", "Ru", "Ru", "La", "La", "Ru", "Ru", "Ru", "Ru", "La", "La"], "cartesian_positions_angstrom": [[5.468, 2.004, -16.21], [8.073, 7.322, -16.396], [3.558, 3.55, -15.934], [1.851, 5.776, -15.743], [2.513, 0.544, -14.882], [6.69, 0.505, -14.807], [6.916, 4.963, -14.767], [3.794, 5.358, -14.216], [1.934, 3.657, -13.933], [7.993, 2.195, -13.618], [1.284, 6.059, -13.269], [5.028, 7.528, -13.298], [4.808, 2.624, -12.896], [5.23, 5.48, -12.112], [1.922, 1.71, -12.041], [2.768, 7.35, -11.667], [3.003, 4.804, -11.542], [7.616, -0.114, -11.404], [8.118, 4.046, -11.005], [5.937, 2.024, -9.997], [5.675, 5.952, -9.831], [2.3, 6.85, -9.278], [3.037, 1.804, -9.237], [1.927, 4.52, -8.486], [6.048, 0.006, -8.469], [5.952, 3.95, -8.403], [0.265, 8.001, -7.378], [3.931, 7.871, -7.172], [8.008, 4.064, -7.004], [3.913, 4.003, -7.005], [4.018, 6.004, -5.629], [3.978, 1.903, -5.681], [0.002, 6.14, -5.708], [0.034, 1.932, -5.749], [6.02, 2.007, -4.257], [6.02, 6.02, -4.257], [2.007, 2.007, -4.257], [2.007, 6.02, -4.257], [6.02, 4.013, -2.838], [6.02, 8.027, -2.838], [2.007, 4.013, -2.838], [2.007, 8.027, -2.838], [0.0, 0.0, -1.419], [0.0, 4.013, -1.419], [4.013, 0.0, -1.419], [4.013, 4.013, -1.419], [0.0, 2.007, 0.0], [0.0, 6.02, 0.0], [4.013, 2.007, 0.0], [4.013, 6.02, 0.0], [2.007, 6.02, 1.419], [2.007, 2.007, 1.419], [6.02, 6.02, 1.419], [6.02, 2.007, 1.419], [2.007, 8.027, 2.838], [2.007, 4.013, 2.838], [6.02, 8.027, 2.838], [6.02, 4.013, 2.838], [4.013, 4.013, 4.257], [4.013, 0.0, 4.257], [8.027, 4.013, 4.257], [8.027, 0.0, 4.257], [4.002, 6.031, 5.648], [4.017, 2.004, 5.669], [8.032, 5.992, 5.767], [8.005, 2.02, 5.655], [1.995, 2.008, 7.055], [6.013, 2.019, 7.093], [2.113, 6.055, 7.195], [5.915, 5.956, 7.145], [2.5, 3.909, 8.574], [6.088, 8.007, 8.549], [2.019, 0.15, 8.626], [5.833, 3.962, 8.671], [0.161, 6.091, 9.691], [4.097, 0.642, 9.904], [7.73, 2.105, 10.061], [4.145, 3.059, 10.332], [1.854, 4.048, 10.966], [4.614, 5.564, 11.399], [1.573, 0.337, 11.854], [3.989, 0.331, 12.344], [5.732, 2.484, 12.411], [1.902, 6.041, 12.516], [7.902, 4.257, 12.513], [6.956, 7.434, 13.304], [2.8, 3.018, 13.514], [5.897, 4.344, 14.105], [7.838, 2.263, 14.19], [3.856, 6.365, 14.28], [1.938, 0.121, 14.308], [0.825, 5.255, 15.191], [4.891, 1.287, 15.266], [1.672, 2.161, 16.042], [5.747, 6.248, 15.898], [7.822, 0.244, 15.993], [3.838, 4.3, 16.072], [2.788, 7.252, 17.004], [6.79, 3.29, 16.936], [3.764, 2.313, 17.835], [7.73, 6.266, 17.767], [5.848, 0.204, 17.783], [1.85, 4.17, 17.793], [4.807, 5.228, 18.76], [0.74, 1.265, 18.698], [5.708, 2.174, 19.69], [1.583, 6.073, 19.572], [3.889, 0.34, 19.534], [7.882, 4.282, 19.679], [6.774, 7.257, 20.541], [2.726, 3.258, 20.638]]}}], "notes_on_the_results": {"notes": ["in all of its cells the two crystals have mixed, so the interface isn't abrupt: the barrier there is that of the mixed layer found, and not of the contact's own crystal and face, and the interface energy includes the heat of that reaction, as far as this thin cell and short search let it go", "the search could add or remove atoms at the chemical potentials given, as if from a reservoir, and the interface energy includes what that gained; had the two crystals been their only source, with pure elements left over, the same cells would give −1.28 J/m², or less if those elements reacted in turn", "the learned potential has this contact's own cell up to 5% from r²SCAN's, so its choice of cells, and the strain energy that the interface energy rests on, are less sure"]}, "run_times": ["structure search with the learned potential PET-MAD, 3 runs (86 to 155 atoms): 302 to 618 s each on 16 vCPUs (AMD EPYC, Intel Xeon).", "r²SCAN relaxation in our DFT code, 2 runs (86 to 111 atoms): 230 to 615 s each on 16 vCPUs (AMD EPYC).", "r²SCAN single point in our DFT code (86 atoms): 442 s on 16 vCPUs (AMD EPYC).", "r²SCAN single point in our DFT code (111 atoms): 205 s on 16 vCPUs (Intel Xeon)."]}